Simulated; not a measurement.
{"property": "how strain changes a point defect's energies", "host": "fcc Ag", "formula": "Ag", "defect": "Hf on a site of Ag", "symbol": "Hf_Ag", "method": "Plane-wave PAW DFT, in a supercell of 108 sites with 6×6×6 k-points, Methfessel–Paxton smearing of 0.2 eV and the defect's own symmetry, at 0 K and without vibrations, dispersion or spin–orbit coupling. It started on that site and was rattled and relaxed, and no other site was searched. PBEsol relaxed the atoms to 0.005 eV/Å without strain, and to 0.01 at each strain of the series. r²SCAN and RPBE each moved the atoms again, without strain. Each method has its own lattice and elastic constants, and its cutoff's middle is 390 eV in PBEsol, 450 eV in r²SCAN and 390 eV in RPBE. Each relaxed cell was searched for lower electronic states of that symmetry. A strained one starts from the unstrained structure and magnetic order, so another form may come lower under strain. Dipoles come from the stress less the perfect supercell's, averaged over the defect's own symmetry.", "known_error": "On about 4×4×4 k-points the main method (PBEsol, or RPBE in Fe, Co and Ni) missed 63 measured volumes of solutes and vacancies in elemental metals by just over 25% of their mean size on average, with every clear sign right, which narrowly fails a mark that was set beforehand. It was worst in iron and for both vacancies that were checked, whose contractions came out about twice the measured ones. No compound was checked. The series' departures from straight lines depend on the k-mesh, and are unsure.", "definitions": "Strain and stress are positive in tension. The conventional cell's a lies along x and its b in the plane of x and y, and tensors are listed as xx, yy, zz, yz, xz and xy. The elastic dipole is minus the formation energy's slope in the strain, with the atoms' chemical potentials fixed. The relaxation volume is that energy's slope in the pressure, where 1 Å³ is 6.24 meV/GPa. It's the crystal's change of volume at a fixed number of sites. An atom's listed neighbours are only its nearest, and may leave out bonds that are over about a tenth longer. Under biaxial strain the crystal is a film on the named plane with a free face, and under uniaxial stress a bar along the named direction with free sides, both by linear elasticity.", "notes": ["In this host even 6×6×6 k-points leave a solute's relaxation volume somewhat uncertain. "], "host_crystal": {"space_group": "Fm-3m", "a_b_c_Å": {"PBEsol": [4.054, 4.054, 4.054], "r²SCAN": [4.105, 4.105, 4.105], "RPBE": [4.211, 4.211, 4.211]}, "volume_per_atom_Å3": {"PBEsol": 16.65, "r²SCAN": 17.29, "RPBE": 18.67}, "bulk_modulus_GPa": {"PBEsol": 119, "r²SCAN": 103, "RPBE": 74}, "elastic_constants_in_PBEsol_GPa": {"C11": 144, "C12": 106, "C44": 53}}, "structure_in_PBEsol": {"point_group_within_0.04_Å": "m-3m", "in_words": "One Hf has 12 Ag at 2.88 Å, and lies on a site of Ag, which in the perfect crystal has 12 neighbours at a mean 2.87 Å.", "nearest_atoms_Å": ["Hf 0.00 0.00 0.00", "Ag 0.00 -2.04 2.04", "Ag -2.04 2.04 0.00", "Ag -2.04 0.00 2.04", "Ag 0.00 2.04 2.04", "Ag 2.04 -2.04 0.00", "Ag -2.04 0.00 -2.04", "Ag 0.00 2.04 -2.04", "Ag 2.04 2.04 0.00", "Ag 2.04 0.00 -2.04", "Ag -2.04 -2.04 0.00", "Ag 2.04 0.00 2.04", "Ag 0.00 -2.04 -2.04"]}, "Bader_charges_and_volumes_in_PBEsol": "Hf +1.56 e and 14.4 Å³", "elastic_dipole_eV": {"PBEsol": [3.0, 3.0, 3.0, 0.0, 0.0, 0.0], "r²SCAN": [2.0, 2.0, 2.0, 0.0, 0.0, 0.0], "RPBE": [0.9, 0.9, 0.9, 0.0, 0.0, 0.0]}, "relaxation_volume_Å3": {"PBEsol": 4.0, "r²SCAN": 3.1, "RPBE": 2.0}, "slopes_of_the_formation_energy": {"meV_per_%_of_biaxial_strain": {"(1 1 1)": {"PBEsol": -33, "r²SCAN": -22, "RPBE": -10}}, "meV_per_%_of_strain_under_uniaxial_stress": {"[1 0 0]": {"PBEsol": -5, "r²SCAN": -3, "RPBE": -1}}}, "agreement_of_the_methods": "Each of the defect's volumes and slopes has 3 methods. Of the 2 that aren't close to zero, they agree on every sign, and their range is a median 60% of the largest size.", "series_in_PBEsol": {"hydrostatic_pressure": {"volume_change_%": [-1.5, 0.0, 1.5], "pressure_GPa": [1.87, 0.0, -1.7], "defect": {"change_in_formation_energy_meV": [47, 0, -42], "mean_distance_from_Hf_to_its_12_nearest_Ag_Å": [2.867, 2.881, 2.896]}}, "biaxial_strain_on_(1 1 1)": {"strain_%": [-2.0, -1.0, 0.0, 1.0, 2.0], "stress_GPa": [-4.72, -2.18, 0.0, 1.84, 3.35], "volume_change_per_unit_strain": 1.12, "defect": {"change_in_formation_energy_meV": [81, 40, 0, -26, -42], "mean_distance_from_Hf_to_its_12_nearest_Ag_Å": [2.861, 2.871, 2.881, 2.892, 2.902]}}, "uniaxial_stress_along_[1 0 0]": {"strain_%": [-1.0, 0.0, 1.0], "stress_GPa": [-0.51, 0.0, 0.56], "volume_change_per_unit_strain": 0.15, "defect": {"change_in_formation_energy_meV": [5, 0, -6], "mean_distance_from_Hf_to_its_12_nearest_Ag_Å": [2.88, 2.881, 2.883]}}}, "run_times": ["PBEsol relaxation, in the DFT code (108 atoms): 107 s on 16 vCPUs (Intel Xeon).", "PBEsol relaxation and search for lower states of the perfect supercell, in the DFT code (108 atoms): 148 s on 16 vCPUs (AMD EPYC).", "PBEsol relaxation and search for lower states, in the DFT code (108 atoms): 361 s on 16 vCPUs (Intel Xeon).", "PBEsol relaxations and searches for lower states under strain of the perfect supercell, in the DFT code, 2 runs (108 atoms): 435 to 941 s each on 16 vCPUs (AMD EPYC).", "PBEsol relaxations and searches for lower states under strain, in the DFT code, 3 runs (108 atoms): 1,194 to 8,733 s each on 16 vCPUs (AMD EPYC, Intel Xeon).", "PBEsol relaxations and searches for lower states under strain of the perfect supercell, in the DFT code, in which at least one calculation stopped for want of memory (108 atoms): 2,046 s on 16 vCPUs (AMD EPYC).", "PBEsol relaxations and searches for lower states under strain of the perfect supercell, in the DFT code (108 atoms): 1,536 s on 32 vCPUs (Intel Xeon).", "r²SCAN relaxation and search for lower states of the perfect supercell, in the DFT code (108 atoms): 431 s on 16 vCPUs (AMD EPYC).", "r²SCAN relaxation and search for lower states, in the DFT code (108 atoms): 954 s on 16 vCPUs (AMD EPYC 9755).", "RPBE relaxation and search for lower states of the perfect supercell, in the DFT code (108 atoms): 187 s on 16 vCPUs (AMD EPYC).", "RPBE relaxation and search for lower states, in the DFT code (108 atoms): 294 s on 16 vCPUs (AMD EPYC 9755)."]}